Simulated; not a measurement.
{"formula": "LiLaBiH", "space_group": "P4/nmm", "property": "spin–orbit splittings at the band edges", "method": {"name": "r²SCAN with spin–orbit coupling", "program": "dft", "known_error": "In our tests on 11 semiconductors with no atom heavier than tellurium, r²SCAN's split-off energies were typically 5% under the measured ones (in Carrier and Wei, arXiv:cond-mat/0403409), while its gaps are usually too narrow, and its spin splittings have had only one test against measurement (Sakano et al., arXiv:1205.3005)."}, "notes": ["The bands, and so the gap, were made self-consistent with spin–orbit coupling, with no atom moved.", "The crystal has an inversion, which with time reversal keeps every level twofold, so no band's spins are split.", "The remaining notes are on the crystal's structure and ground state.", "The ground state's two gaps alone don't show whether spin–orbit coupling has inverted the bands.", "Without spin–orbit coupling, the gap in r²SCAN of a compound of Pb, Bi or Po can be far wider than the real one, as it is in PbTe and Bi₂Te₃.", "With spin–orbit coupling a gap in r²SCAN is usually too narrow, unless the bands are inverted, so it needn't be nearer the real one than the gap without."], "caution": "Some of these results are doubtful; see the notes after them.", "values": {"r²SCAN_gap_without_the_coupling_eV": 0.51, "r²SCAN_gap_with_the_coupling_eV": 0.2, "valence_top_at": "Z", "conduction_bottom_at": "Γ", "valence_spin_splitting_meV": 0, "valence_spin_splitting_coefficient_α_eV_Å": 0, "conduction_spin_splitting_meV": 0, "conduction_spin_splitting_coefficient_α_eV_Å": 0}, "structure": {"origin_choice": 2, "cell": {"a": 4.439, "c": 8.567}, "sites": [["Li", "2a", 0.75, 0.25, 0], ["La", "2c", 0.25, 0.25, 0.3679], ["Bi", "2c", 0.25, 0.25, 0.7889], ["H", "2b", 0.75, 0.25, 0.5]], "relaxed_in": "r²SCAN", "starting_structure": "a calculated one from the Alexandria database"}, "ground_state": {"method": "r²SCAN", "program": "dft", "energy_above_hull_meV_per_atom": 0, "magnetic_order": "none"}, "notes_on_the_results": {"notes": ["In so narrow a gap the coupling may have inverted the bands, which this calculation doesn't check.", "Without the coupling, the valence edge at Z has three levels within 419 meV. With it, the second pair of levels there lies 251 meV lower than the first, and the third 1.42 eV lower. The closest fit to one threefold level has a split-off energy of 1.25 eV. That doesn't count as a value, since levels so far apart may be unrelated, and fit by chance.", "Without the coupling, the conduction edge isn't a threefold level that lies clear of the other bands, so it gets no split-off energy."]}, "run_times": {"this_property": ["r²SCAN+SOC single point with band energies (8 atoms, 100 k-points, with a search for the band edges over many further k-points): 9 s on 16 vCPUs (Intel Xeon)."]}}